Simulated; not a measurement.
{"formula": "Ag2Pd(SO4)2", "space_group": "P-1", "property": "spin–orbit splittings at the band edges", "method": {"name": "r²SCAN with spin–orbit coupling", "program": "dft", "known_error": "In our tests on 11 semiconductors with no atom heavier than tellurium, r²SCAN's split-off energies were typically 5% under the measured ones (in Carrier and Wei, arXiv:cond-mat/0403409), while its gaps are usually too narrow, and its spin splittings have had only one test against measurement (Sakano et al., arXiv:1205.3005)."}, "notes": ["The bands, and so the gap, were made self-consistent with spin–orbit coupling, with no atom moved.", "The crystal has an inversion, which with time reversal keeps every level twofold, so no band's spins are split.", "Coordinates of k are in the reciprocal axes of the conventional cell.", "The remaining notes are on the crystal's structure and ground state.", "r²SCAN puts Cu's and Ag's filled d levels too high, so such a compound's gap is typically 0.8 to 1.5 eV too narrow, and can close."], "structure": {"cell": {"a": 4.804, "b": 6.23, "c": 6.906, "alpha": 75.17, "beta": 83.06, "gamma": 67.78}, "sites": [["Ag", "2i", 0.3355, 0.2907, 0.2975], ["Pd", "1a", 0, 0, 0], ["S", "2i", 0.3825, 0.3004, 0.7842], ["O", "2i", 0.2175, 0.549, 0.6911], ["O", "2i", 0.2296, 0.2196, 0.9794], ["O", "2i", 0.32, 0.7069, 0.1554], ["O", "2i", 0.4257, 0.1389, 0.653]], "relaxed_in": "r²SCAN", "starting_structure": "a guess, made by putting other elements into another crystal's structure, and relaxing or resizing it with learned potentials"}, "values": {"r²SCAN_gap_without_the_coupling_eV": 1.73, "r²SCAN_gap_with_the_coupling_eV": 1.7, "valence_top_at": "zone-boundary point k = (0.5, 0.5, 0.5)", "conduction_bottom_at": "near k = (0.29, 0.62, 0.08)", "valence_spin_splitting_meV": 0, "valence_spin_splitting_coefficient_α_eV_Å": 0, "conduction_spin_splitting_meV": 0, "conduction_spin_splitting_coefficient_α_eV_Å": 0}, "ground_state": {"method": "r²SCAN", "program": "dft", "energy_above_hull_meV_per_atom": 0, "magnetic_order": "none"}, "notes_on_the_results": {"notes": ["Without the coupling, neither edge is a threefold level that lies clear of the other bands, so no split-off energy is given."]}, "run_times": {"this_property": ["r²SCAN+SOC single point with band energies (13 atoms, 60 k-points, with a search for the band edges over many further k-points): 14 s on 16 vCPUs (AMD EPYC)."]}}